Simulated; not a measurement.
{"formula": "BaGe7P12", "space_group": "R-3", "property": "shifts of the vibrations at Γ with pressure", "method": {"name": "harmonic modes at Γ, from force constants by perturbation theory in r²SCAN, in cells with 2% less and more volume, with the shape and atoms relaxed", "program": "The DFT code, with our own scripts for the modes and their slopes", "known_error": "In our tests on 14 insulators without moments, half of 62 measured slopes, all under 10 cm⁻¹ per GPa, were met within 0.4, and nine in ten within 1.1."}, "notes": ["A Grüneisen parameter is −d ln ν/d ln V, and a slope is that times the frequency over the bulk modulus, both at zero pressure and 0 K.", "Under 50 cm⁻¹ neither a Grüneisen parameter nor a slope counts as a value, since a small error in the forces can change them much.", "In our tests, two codes' Grüneisen parameters differed by up to 0.15 for lines above 170 cm⁻¹, and mostly by up to 0.4 for those from 90 to 150, and none under 90 was compared. For a line near 90 cm⁻¹ that pressure softens fast, they were −5.9 and −4.4.", "Polar modes are taken at their transverse frequencies.", "The remaining notes are on the crystal's structure and ground state.", "The gap in r²SCAN is typically 20 to 30% too narrow, by our tests."], "values": {"highest_mode_slope_cm-1_per_GPa": 4.6, "highest_mode_gruneisen_parameter": 0.52, "least_gruneisen_parameter_of_modes_from_50_cm-1": 0.2, "modes": [{"frequency_cm-1": 47, "symmetry": "Eu", "allowed_in": "infrared", "gruneisen_parameter": null, "slope_cm-1_per_GPa": null, "kinetic_energy_and_motion": "Ba 85%"}, {"frequency_cm-1": 70, "symmetry": "Au", "allowed_in": "infrared", "gruneisen_parameter": 3.5, "slope_cm-1_per_GPa": 5.0, "kinetic_energy_and_motion": "Ba 70%, Ge 24%"}, {"frequency_cm-1": 94, "symmetry": "Au", "allowed_in": "infrared", "gruneisen_parameter": 0.4, "slope_cm-1_per_GPa": 0.8, "kinetic_energy_and_motion": "Ge 66%, P 22%"}, {"frequency_cm-1": 97, "symmetry": "Ag", "allowed_in": "Raman", "gruneisen_parameter": 0.2, "slope_cm-1_per_GPa": 0.4, "kinetic_energy_and_motion": "Ge 57%, P 43%"}, {"frequency_cm-1": 100, "symmetry": "Eu", "allowed_in": "infrared", "gruneisen_parameter": 0.3, "slope_cm-1_per_GPa": 0.6, "kinetic_energy_and_motion": "Ge 77%, P 22%"}, {"frequency_cm-1": 108, "symmetry": "Au", "allowed_in": "infrared", "gruneisen_parameter": 0.3, "slope_cm-1_per_GPa": 0.7, "kinetic_energy_and_motion": "Ge 68%, P 29%"}, {"frequency_cm-1": 125, "symmetry": "Eu", "allowed_in": "infrared", "gruneisen_parameter": 0.6, "slope_cm-1_per_GPa": 1.4, "kinetic_energy_and_motion": "Ge 82%, P 18%"}, {"frequency_cm-1": 125, "symmetry": "Eg", "allowed_in": "Raman", "gruneisen_parameter": 0.5, "slope_cm-1_per_GPa": 1.2, "kinetic_energy_and_motion": "Ge 62%, P 38%"}, {"frequency_cm-1": 137, "symmetry": "Au", "allowed_in": "infrared", "gruneisen_parameter": 0.3, "slope_cm-1_per_GPa": 1.0, "kinetic_energy_and_motion": "Ge 54%, P 45%"}, {"frequency_cm-1": 139, "symmetry": "Ag", "allowed_in": "Raman", "gruneisen_parameter": 0.3, "slope_cm-1_per_GPa": 0.7, "kinetic_energy_and_motion": "Ge 70%, P 30%"}, {"frequency_cm-1": 149, "symmetry": "Eg", "allowed_in": "Raman", "gruneisen_parameter": 0.6, "slope_cm-1_per_GPa": 1.7, "kinetic_energy_and_motion": "P 58%, Ge 42%"}, {"frequency_cm-1": 160, "symmetry": "Eu", "allowed_in": "infrared", "gruneisen_parameter": 0.2, "slope_cm-1_per_GPa": 0.5, "kinetic_energy_and_motion": "Ge 58%, P 41%"}, {"frequency_cm-1": 176, "symmetry": "Ag", "allowed_in": "Raman", "gruneisen_parameter": 0.51, "slope_cm-1_per_GPa": 1.8, "kinetic_energy_and_motion": "P 86%"}, {"frequency_cm-1": 178, "symmetry": "Eg", "allowed_in": "Raman", "gruneisen_parameter": 0.3, "slope_cm-1_per_GPa": 1.1, "kinetic_energy_and_motion": "P 72%, Ge 28%"}, {"frequency_cm-1": 189, "symmetry": "Au", "allowed_in": "infrared", "gruneisen_parameter": 0.66, "slope_cm-1_per_GPa": 2.5, "kinetic_energy_and_motion": "P 64%, Ge 35%"}, {"frequency_cm-1": 192, "symmetry": "Eu", "allowed_in": "infrared", "gruneisen_parameter": 0.55, "slope_cm-1_per_GPa": 2.1, "kinetic_energy_and_motion": "P 60%, Ge 40%"}, {"frequency_cm-1": 222, "symmetry": "Eu", "allowed_in": "infrared", "gruneisen_parameter": 0.79, "slope_cm-1_per_GPa": 3.5, "kinetic_energy_and_motion": "P 83%, Ge 17%; stretches Ge–P"}, {"frequency_cm-1": 231, "symmetry": "Eg", "allowed_in": "Raman", "gruneisen_parameter": 0.45, "slope_cm-1_per_GPa": 2.1, "kinetic_energy_and_motion": "P 88%"}, {"frequency_cm-1": 243, "symmetry": "Ag", "allowed_in": "Raman", "gruneisen_parameter": 0.69, "slope_cm-1_per_GPa": 3.4, "kinetic_energy_and_motion": "P 98%; stretches Ge–P"}, {"frequency_cm-1": 251, "symmetry": "Eg", "allowed_in": "Raman", "gruneisen_parameter": 0.79, "slope_cm-1_per_GPa": 4.0, "kinetic_energy_and_motion": "Ge 73%, P 27%"}, {"frequency_cm-1": 252, "symmetry": "Au", "allowed_in": "infrared", "gruneisen_parameter": 0.95, "slope_cm-1_per_GPa": 4.8, "kinetic_energy_and_motion": "P 59%, Ge 41%; stretches Ge–P"}, {"frequency_cm-1": 260, "symmetry": "Ag", "allowed_in": "Raman", "gruneisen_parameter": 0.65, "slope_cm-1_per_GPa": 3.4, "kinetic_energy_and_motion": "Ge 77%, P 23%"}, {"frequency_cm-1": 317, "symmetry": "Au", "allowed_in": "infrared", "gruneisen_parameter": 0.74, "slope_cm-1_per_GPa": 4.7, "kinetic_energy_and_motion": "P 87%; stretches Ge–P"}, {"frequency_cm-1": 327, "symmetry": "Eu", "allowed_in": "infrared", "gruneisen_parameter": 0.77, "slope_cm-1_per_GPa": 5.0, "kinetic_energy_and_motion": "P 82%, Ge 18%; stretches Ge–P"}, {"frequency_cm-1": 328, "symmetry": "Ag", "allowed_in": "Raman", "gruneisen_parameter": 0.65, "slope_cm-1_per_GPa": 4.3, "kinetic_energy_and_motion": "P 76%, Ge 24%; stretches Ge–P"}, {"frequency_cm-1": 331, "symmetry": "Eg", "allowed_in": "Raman", "gruneisen_parameter": 0.72, "slope_cm-1_per_GPa": 4.8, "kinetic_energy_and_motion": "P 74%, Ge 26%; stretches Ge–P"}, {"frequency_cm-1": 350, "symmetry": "Eu", "allowed_in": "infrared", "gruneisen_parameter": 0.77, "slope_cm-1_per_GPa": 5.4, "kinetic_energy_and_motion": "P 77%, Ge 23%; stretches Ge–P"}, {"frequency_cm-1": 362, "symmetry": "Eg", "allowed_in": "Raman", "gruneisen_parameter": 0.84, "slope_cm-1_per_GPa": 6.1, "kinetic_energy_and_motion": "P 68%, Ge 32%; stretches Ge–P"}, {"frequency_cm-1": 362, "symmetry": "Ag", "allowed_in": "Raman", "gruneisen_parameter": 0.77, "slope_cm-1_per_GPa": 5.6, "kinetic_energy_and_motion": "P 72%, Ge 28%; stretches Ge–P"}, {"frequency_cm-1": 367, "symmetry": "Au", "allowed_in": "infrared", "gruneisen_parameter": 0.79, "slope_cm-1_per_GPa": 5.8, "kinetic_energy_and_motion": "P 71%, Ge 29%; stretches Ge–P"}, {"frequency_cm-1": 385, "symmetry": "Ag", "allowed_in": "Raman", "gruneisen_parameter": 0.68, "slope_cm-1_per_GPa": 5.3, "kinetic_energy_and_motion": "P 73%, Ge 27%; stretches Ge–P"}, {"frequency_cm-1": 386, "symmetry": "Eu", "allowed_in": "infrared", "gruneisen_parameter": 0.75, "slope_cm-1_per_GPa": 5.8, "kinetic_energy_and_motion": "P 76%, Ge 24%; stretches Ge–P"}, {"frequency_cm-1": 390, "symmetry": "Au", "allowed_in": "infrared", "gruneisen_parameter": 0.63, "slope_cm-1_per_GPa": 4.9, "kinetic_energy_and_motion": "P 80%, Ge 20%; stretches Ge–P"}, {"frequency_cm-1": 397, "symmetry": "Eg", "allowed_in": "Raman", "gruneisen_parameter": 0.64, "slope_cm-1_per_GPa": 5.1, "kinetic_energy_and_motion": "P 75%, Ge 25%; stretches Ge–P"}, {"frequency_cm-1": 436, "symmetry": "Eu", "allowed_in": "infrared", "gruneisen_parameter": 0.51, "slope_cm-1_per_GPa": 4.4, "kinetic_energy_and_motion": "P 99%; stretches P–P"}, {"frequency_cm-1": 439, "symmetry": "Au", "allowed_in": "infrared", "gruneisen_parameter": 0.54, "slope_cm-1_per_GPa": 4.8, "kinetic_energy_and_motion": "P 99%; stretches P–P"}, {"frequency_cm-1": 439, "symmetry": "Ag", "allowed_in": "Raman", "gruneisen_parameter": 0.51, "slope_cm-1_per_GPa": 4.5, "kinetic_energy_and_motion": "P 100%; stretches P–P"}, {"frequency_cm-1": 441, "symmetry": "Eg", "allowed_in": "Raman", "gruneisen_parameter": 0.52, "slope_cm-1_per_GPa": 4.6, "kinetic_energy_and_motion": "P 100%; stretches P–P"}], "bulk_modulus_GPa": 50, "percent_change_of_axes_for_1_percent_of_volume": {"a": 0.29, "c": 0.42}}, "structure": {"cell": {"a": 12.728, "c": 9.342}, "sites": [["Ba", "3a", 0, 0, 0], ["Ge", "3b", 0, 0, 0.5], ["Ge", "18f", 0.0296, 0.4284, 0.0461], ["P", "18f", 0.0047, 0.5701, 0.7062], ["P", "18f", 0.067, 0.8945, 0.6815]], "relaxed_in": "r²SCAN", "starting_structure": "a calculated one from the Open Quantum Materials Database"}, "ground_state": {"method": "r²SCAN", "program": "dft", "energy_above_hull_meV_per_atom": 0, "magnetic_order": "none"}, "notes_on_the_results": {"notes": ["A separate calculation of its harmonic spectrum, by frozen waves, found no imaginary mode at its own wavevectors."]}, "run_times": {"this_property": ["r²SCAN relaxation in a fixed cell, 5 runs (20 atoms, 100 k-points): from 8 s (1 step) to 18 s (5 steps) on 16 vCPUs (AMD EPYC), summing to 72 s.", "r²SCAN DFPT Γ-point phonons with their ground state, 4 runs (20 atoms): from 48 s (4×4×4 k-mesh) to 2.8 min (208 k-points) on 16 vCPUs (AMD EPYC), summing to 8.8 min.", "Together these used 2.7 vCPU-hours."]}}